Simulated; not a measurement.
{"formula": "NaPr(SeO4)2", "space_group": "P-1", "property": "point defect", "of": {"defect": "Pr vacancy"}, "method": {"name": "r²SCAN supercell at one k-point, searched from several starting structures in PBEsol, corrected for its size, and set against HSE06's band edges", "program": "VASP 6.6.1, with our DFT code for the band edges and the permittivity, and pydefect 0.10.1 for the correction", "known_error": "This sort of defect wasn't checked systematically, but donors' levels deeper than 0.1 eV were 0.4 eV from measured ones on average, and anion vacancies' 0.6 eV, and localised holes were up to 0.8 eV too deep; formation energies were 0.5 eV off for Schottky and Frenkel pairs, nearly all in halides, and a like calculation of neutral oxygen vacancies was 0.8 eV off."}, "notes": ["Charges from +3 to −3 were calculated, in a supercell of 72 atoms whose images lie 9.7 Å apart. There, at one mean-value k-point, away from Γ, VASP relaxed 84 defect structures with PBEsol, and then, with r²SCAN, the best at each charge that the defect held. A relaxation stops, often at its first step in the second functional, once it is predicted to gain under 4 meV more in the first or 8 meV in the second, and that gain is counted. One that runs out of steps may have up to 50 meV left. The size correction (after Kumagai and Oba) uses a static permittivity of 6.9 to 9.5 by axis.", "Aligned by the mean electrostatic potential, HSE06's valence-band top lies 0.84 eV below r²SCAN's, and its conduction-band bottom 0.49 eV above r²SCAN's, whose gap is 4.45 eV with the supercell's settings. The 4f electrons of Pr are held in the core, so any band edge, level or trapping that they would bring is left out. Unless it is said below, a deep level stays put while those edges move, so its depth changes by that edge's shift.", "The remaining notes are on the crystal's structure and ground state.", "Pr is calculated as trivalent, with its 4f electrons held in the core, so their moment and levels are left out. Its PAW file is pslibrary's, regenerated with an added f projector that was set by agreement with VASP.", "Pr's filled 4f level can really lie above the anions' bands, and narrow the gap greatly.", "The gap in r²SCAN is usually too narrow, unless a real 4f level lies inside it."], "caution": "Some of these results are doubtful; see the notes after them.", "structure": {"cell": {"a": 6.611, "b": 7.158, "c": 7.382, "alpha": 80.85, "beta": 82.91, "gamma": 89.58}, "sites": [["Na", "2i", 0.0723, 0.1915, 0.2171], ["Pr", "2i", 0.3566, 0.694, 0.3009], ["Se", "2i", 0.1339, 0.3146, 0.7162], ["Se", "2i", 0.4274, 0.7856, 0.7883], ["O", "2i", 0.0058, 0.8534, 0.3381], ["O", "2i", 0.0327, 0.5161, 0.2613], ["O", "2i", 0.2575, 0.2443, 0.8932], ["O", "2i", 0.2725, 0.7972, 0.9784], ["O", "2i", 0.2859, 0.7865, 0.6201], ["O", "2i", 0.3213, 0.3871, 0.5481], ["O", "2i", 0.4096, 0.0356, 0.2593], ["O", "2i", 0.4358, 0.4052, 0.1812]], "relaxed_in": "r²SCAN", "starting_structure": "a calculated one from the Materials Project"}, "values": {"host_band_gap_eV": 5.78, "stable_charges": null, "transition_levels": [{"charges": "+3/+2", "above_valence_band_eV": null, "below_conduction_band_eV": null}, {"charges": "+2/+1", "above_valence_band_eV": null, "below_conduction_band_eV": null}, {"charges": "+1/0", "above_valence_band_eV": null, "below_conduction_band_eV": null}, {"charges": "0/-2", "above_valence_band_eV": null, "below_conduction_band_eV": null}, {"charges": "-2/-3", "above_valence_band_eV": 2.89, "below_conduction_band_eV": 2.89, "kind": "hole localised at the defect"}], "formation_energy_with_fermi_level_at_valence_band_top_eV": {"+3": 3.72, "+2": null, "+1": null, "0": 5.38, "-1": 7.0, "-2": 8.54, "-3": 11.44}, "formation_energy_with_fermi_level_in_mid_gap_eV": 2.76, "growth_for_these_energies": {"chemical_potentials_from_elements_at_0_K_eV": {"Pr": -10.04}, "in_equilibrium_with": ["solid Na₂SeO₄ from the Materials Project", "solid Pr₂(SeO₃)₃ from the Materials Project", "solid SeO₂ from the Materials Project"]}, "opposite_growth": {"chemical_potentials_from_elements_at_0_K_eV": {"Pr": -8.76}, "in_equilibrium_with": ["solid Na₂SeO₄ from the Materials Project", "solid Pr₂(SeO₃)₃ from the Materials Project", "solid Pr₂O₂(SeO₄) (structure by analogy)"], "adds_to_formation_energy_eV": 1.28}, "unpaired_electrons_outside_4f_shells": {"+3": 0, "+1": 0, "0": 1, "-2": 1, "-3": 0}, "capture_of_a_carrier": {"charge_before": -2, "captures": "electron", "zero_phonon_line_eV": 2.89, "relaxation_energy_eV": 1.39, "mean_phonon_energy_meV": 72, "huang_rhys_factor": 19.3, "classical_barrier_to_nonradiative_capture_eV": 0.4, "emission_peak_if_radiative_eV": 1.5, "emission_width_at_300_K_eV": 0.79}}, "ground_state": {"method": "r²SCAN", "program": "our DFT code", "energy_above_hull_meV_per_atom": 0, "magnetic_order_without_4f_moments": "none"}, "notes_on_the_results": {"notes": ["The level (+2/+1) isn't settled: at a charge of +2, its electron might trap itself in so polar a crystal, and no distortion that would trap it was calculated. The charge of 0 may not be stable at all, since the state at a charge of +2 may lie lower. The level (0/−2) isn't settled, since if the localised hole comes out too deep, it comes out too near the valence band. The crossing (0/−3) doesn't depend on that, and lies 2.02 eV above the valence-band top. At the level (−2/−3) the hole is localised on a single O (one with 1 Na and 1 Se neighbours). Its energy is taken from the orbital that it empties, in the distorted cell with that orbital filled, since r²SCAN would spread it out, and moves with the valence-band top from r²SCAN to HSE06.", "At a charge of −3, its 9 nearest O (at first 2.40 to 2.77 Å away) move by 0.1 to 0.4 Å outwards. At a charge of 0, with one unpaired electron and 93% of the atoms' spin on three O, one O atom nearby moves 2.4 Å, into the empty site, and then has 1 O at 1.20 Å, while one other O atom moves 1.2 Å towards the site. At a charge of +3, one O atom nearby moves 2.2 Å towards the site, and then has 2 O at 1.42 to 1.45 Å, and 7 atoms have between them formed 4 O–O bonds of 1.42 to 1.46 Å. At a charge of −2 the defect has the localised hole. 77% of its orbital is on one O, with 8% on another O nearby. The first O's bond to Se, of 1.61 Å, lengthens by 0.11 Å, and its bond to Na, of 2.47 Å, lengthens by 0.43 Å. The O moves 0.35 Å relative to those neighbours.", "At a charge of −1 it or the atoms near it can rearrange, but the best such structure that was found misses being stable by 0.04 eV where it comes nearest: one O atom nearby moves 1.1 Å, and then has 1 O at 1.43 Å, while 3 other O atoms move 0.6 to 0.9 Å.", "By these energies the crystal can't form from O₂ at 1000 K and 1 bar (−1.10 eV for O), so the growth that needs the least of that gas is taken, whether or not it is the best. The competing phases have Pr only as trivalent, so a real phase with another valence could raise the defect's least cost.", "At a charge of −2 the defect can capture an electron from the conduction-band bottom, which frees 2.89 eV. The atoms then move, by 4.3 amu^½ Å in mass-weighted distance, and give 1.39 eV to phonons, so the emission peaks at 1.50 eV. Of that relaxation, 0.40 eV is the correction for the cell's size, mostly for the ions' polarisation beyond it. The motion and its forces are only those within the cell. By the forces that set off that motion, the phonons' mean energy is 72 meV, and so the Huang–Rhys factor is 19. That makes the band 0.74 eV wide at half its height in the cold, and 0.79 eV at 300 K. The two states' parabolas cross 0.40 eV up, which is the classical barrier to capture without light. Any error in HSE06's gap passes into these energies. Stiff modes rule the phonons' mean energy, so the Huang–Rhys factor is a lower bound. The electron is taken from its band's edge, though by this method it first traps itself in this crystal, by 1.74 eV, which would lower the zero-phonon line by as much. In our tests in GaN, this method's emission peaks were 0.15 to 0.9 eV too low.", "At a charge of +1 and −1 at least one starting structure didn't settle, or rearranged the whole cell, and is left out. At a charge of −1 or above, the vacancy's holes can bond the anions around it in many ways. So further starting structures brought those anions together, or moved one towards the empty site. The most promising new structures, if any, were also relaxed in r²SCAN, and count where it finds them clearly lower. A still lower one isn't ruled out. A real Pr ion may take a hole itself, and turn tetravalent, so a state or level that has holes on other atoms may not be real.", "These further numbers aren't settled. A state at a charge of +2 isn't counted, since this method can't put a further, loosely held hole on the same footing as the trapped first one. If it is counted, then by r²SCAN's own states, at +3, +2, +1, 0, −1, −2 and −3, without the trapped one, (+3/+2) lies 0.03 eV above the valence-band top, and (+2/0) lies 0.81 eV above the valence-band top.", "The closed shell at a charge of +1 came out unstable beside a stable open one, from whose structure it wasn't started. So a lower form or spin of it may have been missed, and its energy and levels aren't settled. There is only a bound on the energy at a charge of +2, so the levels on either side aren't settled. With the Fermi level at the conduction-band bottom, Na on Pr's site and a distant vacancy of Na together cost 1.3 eV less, so there this vacancy may turn into such a pair. By this method a hole also traps itself in the perfect crystal, by 0.90 eV, so no more than the rest of its depth binds it to the defect.", "These numbers aren't settled, and are only for information. The charges that came out stable are +3, 0, −2 and −3. With the Fermi level at the valence-band top, the formation energy came out at 9.25 eV or less at a charge of +2 and 5.41 eV at +1. A bound isn't a run's energy, but that of the next charge with a weakly bound carrier added. Counted from the valence-band top, the runs put the level (+3/0) at 0.55 eV and the level (0/−2) at 1.58 eV.", "With the Fermi level less than 1.97 eV below the conduction-band bottom its energy is below zero, so it would form until it had pushed the Fermi level back.", "The size correction reaches 2.8 eV, so the energy at a charge of −3 is less sure. Its structure at a charge of +1 isn't described here, and may differ by bonds that are broken or made. Only the nearest neighbours are listed, so longer bonds may be left out. HSE06 often makes so wide a gap too narrow, by a few tenths of an eV or, in the widest, by over 2 eV, so levels may lie further from one edge or both than is given, and one just inside the true gap may be missed. The edges' error also passes into the formation energies of charged states, and of those with a shallow or localised carrier."]}, "run_times": {"this_property": ["Our DFT code, r²SCAN single point (24 atoms, 36 k-points): 24 s on 4 vCPUs (AMD EPYC).", "Our DFT code, HSE06 single point (24 atoms, 16 k-points): 1.8 min on 16 vCPUs (AMD EPYC).", "Our DFT code, r²SCAN single point with band energies (24 atoms, 60 k-points, bands at 4 k-points): 10 s on 16 vCPUs (AMD EPYC).", "Our DFT code, r²SCAN DFPT Γ-point phonons, permittivity and Born charges with their ground state (24 atoms, 36 k-points, 4×4×4 k-mesh for the field's response in a reduced basis): 30 min on 16 vCPUs (AMD EPYC).", "pydefect, finite-size charge corrections, 99 runs: 2 to 6 s each on 4 vCPUs, summing to 4.3 min.", "Its runs, timed or not, include those on the perfect crystal, and any on an element, but not those behind its hull of competing phases."]}}